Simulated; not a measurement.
{"material": "amorphous SiO₂/largely crystalline HfO₂ with an oxide layer of 75% Ga and 25% Al", "family": "dipole layers between amorphous silica and largely crystalline hafnia", "design": {"dopant": "Al", "codopant": "Ga", "share": 75}, "added_cations_1e14_per_cm2": {"Al": 1.81, "Ga": 5.44}, "method": "Learned potentials made this structure. NEP89 quenched the two films, and PET-MAD relaxed them, and then, with every mass set to 25 u, melted the middle of the stack at 5000 K, held it at 3200 K for 4.5 ps, cooled it to 1400 K in 9 ps and then to 100 K, and relaxed it. r²SCAN at 500 eV (PAW, Γ point, dipole correction) then relaxed it for up to 12 steps, towards 0.12 eV/Å. Atoms tagged 0 stayed where the potentials put them, and those tagged 2 moved as one body. The undoped stacks' and crystalline oxides' values were calculated beforehand in the DFT code, with the same PAW files. A threshold shift is the vacuum step of a blank, which is the same stack with a layer of HfO₂, less this stack's.", "check_against_measurements": "This method missed its check: for six elements, differences between mean shifts were 0.32 V off, where 0.25 was allowed and predicting no change gives 0.44. That supports a large change's direction, and not its size. The other quantities are unchecked. Measured with Al alone, in other stacks: +40 mV for each 10¹⁴/cm² (Suarez-Segovia et al., IEEE Electron Device Letters), and +0.12 V for 0.56 nm of its oxide (Zheng et al., IEEE Transactions on Electron Devices, 2022). No measured shift was compared for Ga.", "limits": "There is no silicon channel, gate metal or fixed charge, and the layer was put at the interface by hand. The potentials have no explicit long-range electrostatics. PET-MAD's energies favour large dipoles more than r²SCAN's do, so it probably exaggerates differences between layers. The slab's free faces can set its gap. The melt's height is fixed by an assumed volume for each oxide, which the added thickness mostly repeats.", "note": "This is one small glass. Its step scatters from glass to glass by 0.6 to 1.2 V, depending on the layer, so only the mean of many is a prediction. A state's shares are as the DFT code divides it among the atoms, and another division would give other shares.", "zero_of_the_shifts": "The blank only adds HfO₂ to HfO₂, which should shift nothing, yet its vacuum step lies 0.26 ± 0.05 V from that of the stack with no layer, for an unknown cause. So the zero of these shifts is unsure by about that much, and those from the blank were mostly more negative than the measured ones.", "threshold_shift_of_all_cells_V": {"mean": 0.098, "standard_error": 0.073, "cells": 128, "mean_from_the_stack_with_no_layer": 0.363}, "r2SCAN": {"vacuum_step_hafnia_less_silica_eV": -1.882, "slab_gap_eV": 3.927, "highest_filled_state_shares": {"Si": 0.0, "O": 0.94, "Hf": 0.05, "Al": 0.0, "Ga": 0.0}, "lowest_empty_state_shares": {"Si": 0.02, "O": 0.54, "Hf": 0.21, "Al": 0.01, "Ga": 0.22}, "threshold_shift_V": 0.403, "largest_force_left_eV_per_angstrom": 0.113, "dopants": {"Al": {"effective_coordination_number": 4.23, "oxygen_bond_angstrom": 1.804, "share_of_its_oxygens_on_Si": 0.56, "share_of_its_oxygens_on_Hf": 0.56}, "Ga": {"effective_coordination_number": 4.15, "oxygen_bond_angstrom": 1.881, "share_of_its_oxygens_on_Si": 0.3, "share_of_its_oxygens_on_Hf": 0.65}}, "Si_O_Si_bridges": 41, "oxygens_on_one_Si": 14, "O_O_bonds": 0}, "structure_from_the_learned_potentials": {"cell_angstrom": [10.5, 10.5, 29.0], "elements": "Si O Si O O O O O O Si O O Si O O O Si O O O Si O O O Si O O O O O Si O Si Si Si Si Si Si O O O O O Si Si O O O Si O O Si O Si Si O O Si O Si O O O O Si O O O O O Si O O Hf O O O O O O O O Hf Hf O Hf O O Hf O O O O O O O O O Hf Hf Hf Hf Hf Hf Hf O Hf O O O O O Hf Hf Hf Hf O O O Hf O O O Hf O O O Hf O O O O O Hf Hf O O O O Hf O Hf O O O Al O O O Ga O Al O O Ga Ga Ga O Ga Ga O O O O", "tags": "00101001100001000111111100000101000011100011011011010110011001000110111021122122111211212121211222121211122111121121221122221122221212211212122111111111111111111111", "positions_angstrom": [[4.132, 8.754, 6.126], [2.688, 8.373, 5.424], [6.189, 9.439, 12.593], [7.721, 10.191, 6.487], [7.548, 9.225, 11.751], [3.812, 10.216, 6.733], [1.936, 1.716, 6.244], [4.392, 2.262, 10.486], [4.384, 3.232, 15.688], [5.612, 3.394, 6.837], [0.353, 2.418, 8.334], [10.269, 0.332, 6.84], [8.254, 7.881, 8.661], [9.525, 3.296, 10.366], [8.756, 3.938, 8.096], [3.432, 5.638, 8.544], [9.342, 2.672, 8.927], [1.686, 1.741, 11.027], [2.148, 8.344, 12.008], [7.09, 2.641, 10.836], [3.454, 8.849, 11.135], [5.425, 4.628, 10.817], [3.298, 5.816, 11.997], [1.322, 6.574, 10.194], [0.407, 1.832, 6.795], [3.043, 1.366, 8.513], [9.001, 9.326, 8.644], [4.945, 4.82, 6.414], [0.233, 7.231, 5.745], [8.201, 6.948, 12.84], [9.237, 6.753, 6.184], [3.592, 7.867, 9.874], [8.638, 3.799, 6.469], [2.546, 6.866, 9.169], [3.883, 5.871, 6.989], [1.753, 7.31, 6.271], [0.942, 7.304, 11.6], [6.541, 1.2, 14.371], [2.677, 1.558, 19.896], [9.83, 2.774, 5.968], [2.514, 5.866, 6.094], [5.71, 3.415, 8.442], [1.076, 3.13, 13.139], [0.683, 1.729, 12.393], [7.04, 8.724, 6.268], [5.72, 5.631, 13.332], [3.299, 10.35, 10.627], [8.46, 1.379, 8.449], [5.694, 3.182, 10.092], [9.525, 1.688, 12.175], [4.424, 7.41, 7.014], [8.477, 7.905, 11.583], [5.634, 8.903, 5.463], [4.699, 5.048, 12.182], [8.566, 2.933, 11.615], [9.16, 6.843, 7.807], [8.917, 5.226, 5.756], [3.052, 1.362, 10.154], [8.039, 7.299, 10.136], [3.354, 1.25, 6.945], [6.888, 8.104, 7.789], [10.084, 8.19, 11.509], [7.098, 3.296, 6.172], [4.581, 2.198, 6.433], [8.854, 0.055, 7.599], [5.179, 0.711, 15.372], [7.773, 0.464, 15.071], [1.863, 7.658, 7.891], [4.859, 8.819, 11.925], [0.62, 6.078, 12.68], [4.032, 1.755, 16.1], [8.114, 7.74, 5.521], [9.15, 1.514, 23.522], [6.981, 5.045, 17.672], [8.029, 5.134, 19.85], [6.341, 1.512, 23.572], [9.151, 5.016, 23.52], [8.366, 3.63, 17.708], [1.411, 3.263, 21.76], [3.906, 8.513, 23.523], [8.063, 8.444, 19.945], [9.48, 5.683, 15.148], [1.058, 10.218, 15.246], [10.445, 10.261, 23.149], [1.863, 3.512, 17.749], [4.248, 2.963, 19.466], [3.901, 1.519, 23.518], [4.138, 3.844, 13.189], [7.778, 1.514, 22.049], [5.274, 8.619, 19.846], [3.942, 6.762, 21.563], [5.337, 1.408, 19.869], [9.157, 8.515, 23.523], [5.499, 4.181, 18.606], [0.407, 6.656, 17.719], [3.898, 5.016, 23.524], [6.34, 5.012, 23.573], [3.936, 3.27, 21.563], [4.215, 6.818, 19.504], [5.195, 6.763, 23.149], [6.753, 8.477, 18.383], [2.53, 5.014, 22.047], [9.216, 3.274, 19.42], [9.452, 6.697, 19.457], [1.624, 8.384, 18.2], [6.661, 3.264, 21.759], [10.448, 6.763, 23.144], [8.529, 4.135, 12.646], [2.432, 10.172, 18.206], [8.126, 1.561, 19.963], [8.2, 10.046, 17.861], [9.187, 3.262, 21.565], [2.182, 4.737, 13.335], [1.66, 1.56, 17.909], [7.778, 5.014, 22.049], [4.196, 10.38, 19.377], [9.19, 10.262, 21.565], [1.092, 5.014, 23.57], [8.341, 6.81, 17.73], [9.296, 10.47, 19.461], [1.091, 1.512, 23.576], [6.347, 8.515, 23.574], [6.664, 10.262, 21.757], [5.19, 3.264, 23.147], [2.931, 6.672, 17.82], [5.187, 9.677, 17.641], [6.666, 6.765, 21.762], [5.198, 10.262, 23.147], [1.414, 10.264, 21.76], [3.941, 10.26, 21.566], [10.489, 8.697, 19.284], [9.191, 6.765, 21.562], [0.081, 4.937, 19.549], [2.533, 8.514, 22.049], [2.527, 1.514, 22.05], [0.012, 1.611, 19.15], [2.994, 5.057, 19.864], [1.417, 6.765, 21.755], [0.943, 0.47, 13.412], [10.441, 3.262, 23.149], [6.314, 5.32, 15.716], [7.783, 8.514, 22.05], [1.098, 8.512, 23.572], [2.752, 8.265, 19.873], [6.272, 8.672, 14.019], [8.351, 9.728, 16.121], [4.565, 7.669, 15.46], [3.951, 1.705, 17.734], [7.045, 8.466, 16.263], [5.394, 9.309, 15.824], [2.575, 1.091, 15.761], [5.478, 4.056, 14.571], [1.941, 8.537, 16.055], [6.611, 2.767, 14.259], [9.678, 7.012, 16.285], [1.627, 5.13, 18.485], [6.138, 6.902, 14.649], [9.797, 8.806, 15.677], [9.301, 5.585, 13.369], [2.969, 6.979, 15.919], [5.804, 6.702, 18.28], [6.098, 0.512, 12.959], [2.375, 5.556, 15.06], [0.222, 0.628, 16.715]]}, "structure_after_r2SCAN": {"cell_angstrom": [10.5, 10.5, 29.0], "elements": "Si O Si O O O O O O Si O O Si O O O Si O O O Si O O O Si O O O O O Si O Si Si Si Si Si Si O O O O O Si Si O O O Si O O Si O Si Si O O Si O Si O O O O Si O O O O O Si O O Hf O O O O O O O O Hf Hf O Hf O O Hf O O O O O O O O O Hf Hf Hf Hf Hf Hf Hf O Hf O O O O O Hf Hf Hf Hf O O O Hf O O O Hf O O O Hf O O O O O Hf Hf O O O O Hf O Hf O O O Al O O O Ga O Al O O Ga Ga Ga O Ga Ga O O O O", "tags": "00101001100001000111111100000101000011100011011011010110011001000110111021122122111211212121211222121211122111121121221122221122221212211212122111111111111111111111", "positions_angstrom": [[4.132, 8.754, 6.126], [2.688, 8.373, 5.424], [6.234, 9.477, 12.501], [7.721, 10.191, 6.487], [7.618, 9.231, 11.717], [3.812, 10.216, 6.733], [1.936, 1.716, 6.244], [4.403, 2.256, 10.485], [4.506, 3.202, 15.636], [5.612, 3.394, 6.837], [0.353, 2.418, 8.334], [10.269, 0.332, 6.84], [8.254, 7.881, 8.661], [9.544, 3.309, 10.356], [8.756, 3.938, 8.096], [3.432, 5.638, 8.544], [9.342, 2.672, 8.927], [1.684, 1.799, 10.997], [2.2, 8.33, 12.019], [7.103, 2.642, 10.818], [3.47, 8.87, 11.104], [5.449, 4.63, 10.79], [3.33, 5.809, 11.979], [1.339, 6.56, 10.199], [0.407, 1.832, 6.795], [3.043, 1.366, 8.513], [9.001, 9.326, 8.644], [4.945, 4.82, 6.414], [0.233, 7.231, 5.745], [8.249, 6.965, 12.878], [9.237, 6.753, 6.184], [3.587, 7.887, 9.848], [8.638, 3.799, 6.469], [2.546, 6.866, 9.169], [3.883, 5.871, 6.989], [1.753, 7.31, 6.271], [0.991, 7.294, 11.606], [6.646, 1.188, 14.279], [2.736, 1.467, 19.78], [9.83, 2.774, 5.968], [2.514, 5.866, 6.094], [5.71, 3.415, 8.442], [1.087, 3.122, 13.142], [0.686, 1.746, 12.358], [7.04, 8.724, 6.268], [5.773, 5.636, 13.289], [3.238, 10.367, 10.632], [8.46, 1.379, 8.449], [5.702, 3.178, 10.081], [9.525, 1.708, 12.17], [4.424, 7.41, 7.014], [8.521, 7.894, 11.583], [5.634, 8.903, 5.463], [4.737, 5.055, 12.16], [8.57, 2.946, 11.592], [9.16, 6.843, 7.807], [8.917, 5.226, 5.756], [3.048, 1.383, 10.146], [8.068, 7.282, 10.142], [3.354, 1.25, 6.945], [6.888, 8.104, 7.789], [10.128, 8.167, 11.514], [7.098, 3.296, 6.172], [4.581, 2.198, 6.433], [8.854, 0.055, 7.599], [5.296, 0.687, 15.272], [7.875, 0.411, 14.946], [1.863, 7.658, 7.891], [4.915, 8.876, 11.809], [0.678, 6.068, 12.682], [4.147, 1.711, 15.996], [8.114, 7.74, 5.521], [9.241, 1.467, 23.4], [7.064, 4.984, 17.589], [8.121, 5.084, 19.728], [6.432, 1.464, 23.45], [9.242, 4.969, 23.398], [8.417, 3.54, 17.596], [1.502, 3.215, 21.638], [3.997, 8.465, 23.401], [8.166, 8.408, 19.824], [9.606, 5.599, 15.108], [1.172, 10.175, 15.125], [10.536, 10.214, 23.027], [2.244, 3.435, 17.797], [4.197, 2.993, 19.287], [3.992, 1.472, 23.396], [4.198, 3.836, 13.158], [7.869, 1.466, 21.927], [5.379, 8.6, 19.717], [4.033, 6.714, 21.441], [5.366, 1.456, 19.758], [9.248, 8.467, 23.401], [5.554, 4.155, 18.514], [0.544, 6.589, 17.633], [3.989, 4.969, 23.402], [6.431, 4.965, 23.451], [4.027, 3.222, 21.441], [4.33, 6.8, 19.402], [5.286, 6.716, 23.027], [6.854, 8.432, 18.259], [2.62, 4.967, 21.925], [9.271, 3.201, 19.3], [9.56, 6.638, 19.344], [1.745, 8.342, 18.091], [6.752, 3.216, 21.638], [10.539, 6.716, 23.022], [8.529, 4.173, 12.595], [2.529, 10.129, 18.072], [8.214, 1.485, 19.839], [8.32, 9.976, 17.72], [9.278, 3.214, 21.444], [2.231, 4.704, 13.308], [1.764, 1.481, 17.79], [7.869, 4.966, 21.927], [4.321, 10.401, 19.257], [9.281, 10.214, 21.443], [1.182, 4.966, 23.448], [8.463, 6.758, 17.629], [9.388, 10.408, 19.331], [1.182, 1.465, 23.454], [6.438, 8.467, 23.452], [6.755, 10.215, 21.635], [5.281, 3.216, 23.025], [3.062, 6.645, 17.722], [5.306, 9.629, 17.506], [6.757, 6.717, 21.64], [5.289, 10.214, 23.025], [1.505, 10.216, 21.639], [4.032, 10.212, 21.444], [10.59, 8.645, 19.145], [9.282, 6.717, 21.441], [0.165, 4.841, 19.386], [2.624, 8.467, 21.927], [2.618, 1.466, 21.928], [0.088, 1.572, 18.984], [3.068, 5.045, 19.778], [1.508, 6.718, 21.633], [0.977, 0.455, 13.321], [10.532, 3.214, 23.027], [6.442, 5.288, 15.638], [7.873, 8.466, 21.928], [1.188, 8.464, 23.45], [2.843, 8.222, 19.765], [6.262, 8.704, 13.921], [8.458, 9.664, 15.98], [4.697, 7.592, 15.401], [4.069, 1.6, 17.62], [7.163, 8.378, 16.109], [5.493, 9.268, 15.695], [2.691, 1.053, 15.626], [5.58, 4.043, 14.506], [2.068, 8.497, 15.94], [6.721, 2.755, 14.188], [9.788, 6.961, 16.201], [1.736, 5.075, 18.372], [6.3, 6.9, 14.581], [9.916, 8.74, 15.572], [9.364, 5.564, 13.34], [3.091, 6.934, 15.831], [5.94, 6.656, 18.215], [6.175, 0.551, 12.854], [2.43, 5.504, 15.036], [0.331, 0.581, 16.58]]}, "run_times": ["melt and quench of 2 cells with the learned potential PET-MAD, 64 runs (164 atoms): 2,758 to 4,999 s each on 4 vCPUs (AMD EPYC, Intel Xeon).", "r²SCAN relaxation, 128 runs (164 atoms): 114 to 558 s each on 16 vCPUs (AMD EPYC, Intel Xeon).", "HSE06 single point, 4 runs (164 atoms): 427 to 525 s each on 16 vCPUs (AMD EPYC)."]}